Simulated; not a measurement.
{"material": "P6₃/mmc Ti₂InN(0001) on Pm-3m LaB₆(111)", "family": "joints between two conductors", "design": {"substrate": "LaB6", "film": "Ti2InN", "fit": 1}, "method": "One abrupt interface between two stoichiometric slabs in vacuum, at 0 K, with the film strained to the substrate. Indices are on the axes of each space group's standard setting. Each crystal was relaxed beforehand in r²SCAN+rVV10 in VASP. The learned potential PET-MAD ranked its faces and endings, and with D3 chose the arrangement, and but for magnetic metals and some other magnets set the film's thinning and inner displacements and each slab's far face, which DFT holds as they are. r²SCAN+rVV10 in our DFT code (PAW, 480 eV, dipole correction) relaxed up to 6 Å on each side of the interface, and the same atoms of each slab alone, for up to three pairs of endings. The values are those of the pair with the highest work of separation less the cost of its two cuts, which is the potential's less what the bare slabs gain in DFT.", "check_against_measurements": {"summary": "The works were compared with published values for 30 pairs. The 6 pairs of solid elements, whose values rest on estimated surface energies, were 0.27 J/m² off (root mean square), but the 24 of a metal on a carbide, nitride or boride, mostly measured as liquid drops and then raised by 28% (the median by which the solid metals' calculated surface energies exceed their liquids' measured surface tensions), were 1.3 J/m² too high on average, and their differences hardly beat predicting none (1.15 against 1.26 J/m²). The work functions of 41 faces, nearly all of elements, were 0.31 eV off, and 0.11 eV too low on average. Works between other compounds, and the distance, are unchecked. About a fifth of the library was added after this comparison: most of its magnets, ordered alloys and semimetals, every crystal of over 24 atoms, and those with Pr, Nd or a noble gas.", "properties": {"work of separation": {"bar": "missed, with an error in a change of 1.18 J/m², against a bar of 0.45 and 1.44 for predicting no change", "least_change_taken_as_resolved": "1.45 J/m²"}, "contact potential": {"bar": "missed, with an error in a change of 0.41 eV, against a bar of 0.30 and 0.82 for predicting no change", "least_change_taken_as_resolved": "0.45 eV"}}}, "warnings": ["Nothing tests how far the two crystals would react in time, or whether this interface could be grown. Other faces, endings or oxygen contents can give very different values."], "substrate": {"formula": "LaB6", "space_group": "Pm-3m", "lattice_lengths_A": [4.148, 4.148, 4.148], "face": "(111)", "cells_in_the_ending": 1, "outer_planes_before_relaxing": "B₃, La at 0.5 Å, B₃ at 1.0 Å, B₃ at 2.4 Å", "on_the_relaxed_bare_face": "each element's outermost atom lies at a depth of 0.0 Å for B and 0.4 Å for La", "bare_work_function_eV": 3.89}, "film": {"formula": "Ti2InN", "space_group": "P6_3/mmc", "lattice_lengths_A": [3.065, 3.065, 13.999], "face": "(0001)", "cells_in_the_ending": 1, "outer_planes_before_relaxing": "Ti, N at 1.1 Å, Ti at 2.2 Å", "on_the_relaxed_bare_face": "each element's outermost atom lies at a depth of 0.0 Å for Ti, 1.2 Å for N and 4.7 Å for In", "note": "The lattice lengths are the unstrained crystal's, and the bare levels the strained film's.", "bare_work_function_eV": 4.86}, "fit": "4 cells of Ti₂InN(0001) on 1 of LaB₆(111), with [2-1-10] along [10-1], in 29.8 Å² and 67 atoms; the film is strained by −4.3% and −4.3% in the plane and +2.9% along its normal", "values": {"work_of_separation_J_per_m2": 4.13, "shortest_distance_across_A": 2.39, "contact_potential_eV": 0.97}, "standard_errors": {}, "definitions": {"work_of_separation_J_per_m2": "The energy to part the interface into two relaxed slabs, with the film still strained.", "shortest_distance_across_A": "The shortest distance between an atom of the substrate and one of the film.", "contact_potential_eV": "The film's work function less the substrate's, on the bare faces that join."}, "search": ["the learned potential PET-MAD, with D3's dispersion, relaxed 32 placings of 2 pairs of endings, and has a work of separation of 4.57 J/m² for this one", "LaB₆ ends, before relaxing and in one cell of its face, in B₃, La at 0.5 Å, B₃ at 1.0 Å, B₃ at 2.4 Å", "Ti₂InN ends, before relaxing and in one cell of its face, in Ti, N at 1.1 Å, Ti at 2.2 Å"], "other_endings": [], "bonding": "shortest distance across 2.39 Å (Ti–B, the film's atom first); contacts within 1.17 times their covalent radii and 0.7 Å of both atoms' shortest: Ti–B 40.3 per nm² at 2.39–2.72 Å", "structure": {"cell_A": [[5.866, 0.0, 0.0], [-2.933, 5.08, 0.0], [0.0, 0.0, 38.4]], "symbols": "B B B La B B B B B B La B B B B B B La B B B B B B La B B B B B B La B B B In Ti N Ti In Ti N Ti In Ti N Ti In Ti N Ti In Ti N Ti In Ti N Ti In Ti N Ti In Ti N Ti", "substrate_atoms": 35, "positions_from_the_learned_potential_A": [[5.06, 0.46, 7.07], [2.94, 4.15, 7.07], [0.81, 0.46, 7.07], [-0.01, 3.38, 7.48], [3.8, 1.2, 7.8], [2.93, 2.69, 7.8], [2.07, 1.2, 7.8], [2.06, 2.2, 9.28], [2.93, 0.69, 9.28], [3.8, 2.2, 9.28], [2.94, 5.07, 9.84], [0.88, 2.88, 10.26], [-0.0, 4.4, 10.26], [-0.88, 2.88, 10.26], [-0.88, 3.9, 11.7], [-0.0, 2.37, 11.7], [0.88, 3.9, 11.7], [2.93, 1.69, 12.18], [-2.06, 4.57, 12.68], [-0.0, 1.01, 12.68], [2.05, 4.58, 12.68], [4.98, 0.51, 14.1], [2.93, 4.06, 14.1], [0.88, 0.51, 14.1], [0.01, 3.38, 14.83], [3.81, 1.19, 15.1], [2.93, 2.7, 15.1], [2.06, 1.19, 15.1], [2.04, 2.21, 16.55], [2.93, 0.66, 16.55], [3.83, 2.21, 16.55], [-2.9, 5.07, 16.78], [0.91, 2.86, 17.65], [-0.01, 4.44, 17.65], [-0.92, 2.87, 17.65], [2.91, 0.0, 31.33], [-1.49, 4.24, 28.85], [1.45, 0.86, 27.69], [2.91, 0.01, 26.52], [-1.49, 4.24, 24.13], [2.91, 0.04, 21.74], [1.48, 0.88, 20.56], [-1.48, 4.23, 19.51], [5.84, 0.0, 31.33], [1.45, 4.24, 28.85], [4.38, 0.86, 27.69], [5.84, 0.01, 26.52], [1.45, 4.24, 24.13], [5.84, 0.01, 21.75], [4.34, 0.88, 20.56], [1.44, 4.24, 19.51], [1.44, 2.54, 31.33], [-0.02, 1.7, 28.85], [-0.02, 3.4, 27.69], [1.44, 2.55, 26.52], [-0.02, 1.7, 24.13], [1.47, 2.53, 21.74], [-0.02, 3.39, 20.63], [-0.02, 1.71, 19.5], [4.37, 2.54, 31.33], [2.91, 1.7, 28.85], [2.91, 3.4, 27.69], [4.38, 2.55, 26.52], [2.91, 1.7, 24.13], [4.35, 2.53, 21.74], [2.91, 3.35, 20.56], [2.9, 1.7, 18.94]], "relaxed_positions_A": [[5.06, 0.46, 7.07], [2.94, 4.15, 7.07], [0.81, 0.46, 7.07], [-0.01, 3.38, 7.48], [3.8, 1.2, 7.8], [2.93, 2.69, 7.8], [2.07, 1.2, 7.8], [2.06, 2.2, 9.28], [2.93, 0.69, 9.28], [3.8, 2.2, 9.28], [2.94, 5.07, 9.84], [0.88, 2.88, 10.26], [-0.0, 4.4, 10.26], [-0.88, 2.88, 10.26], [-0.88, 3.9, 11.7], [0.0, 2.37, 11.7], [0.88, 3.9, 11.7], [2.93, 1.69, 12.18], [-2.05, 4.57, 12.67], [-0.0, 1.02, 12.66], [2.05, 4.57, 12.66], [4.98, 0.51, 14.09], [2.93, 4.06, 14.09], [0.89, 0.51, 14.09], [0.0, 3.38, 14.68], [3.82, 1.18, 15.09], [2.93, 2.71, 15.09], [2.06, 1.19, 15.09], [2.03, 2.21, 16.54], [2.93, 0.65, 16.54], [3.84, 2.21, 16.54], [-2.93, 5.08, 16.75], [0.9, 2.87, 17.62], [-0.0, 4.43, 17.62], [-0.9, 2.87, 17.62], [2.93, -0.01, 31.37], [-1.46, 4.23, 28.89], [1.47, 0.84, 27.73], [2.94, -0.01, 26.55], [-1.46, 4.23, 24.17], [2.94, 0.03, 21.74], [1.5, 0.86, 20.57], [-1.46, 4.23, 19.5], [5.87, -0.01, 31.37], [1.47, 4.23, 28.89], [4.4, 0.84, 27.73], [5.87, -0.01, 26.55], [1.47, 4.23, 24.17], [5.87, -0.0, 21.75], [4.37, 0.86, 20.57], [1.47, 4.23, 19.49], [1.47, 2.53, 31.37], [0.01, 1.69, 28.89], [0.0, 3.38, 27.73], [1.47, 2.53, 26.55], [0.01, 1.69, 24.17], [1.49, 2.52, 21.74], [0.0, 3.39, 20.63], [0.0, 1.69, 19.49], [4.4, 2.53, 31.37], [2.94, 1.69, 28.89], [2.94, 3.38, 27.73], [4.4, 2.53, 26.55], [2.94, 1.69, 24.17], [4.38, 2.52, 21.74], [2.94, 3.35, 20.57], [2.94, 1.69, 18.99]], "largest_force_eV_per_A": 0.027}, "run_times": ["structure search with the learned potential PET-MAD and D3 (67 atoms): 171 s on 16 vCPUs (AMD EPYC).", "r²SCAN+rVV10 relaxation of a slab in our DFT code, 3 runs (32 to 67 atoms): 61 to 177 s each on 16 vCPUs (AMD EPYC).", "r²SCAN+rVV10 single point of a slab in our DFT code, 3 runs (32 to 67 atoms): 16 to 76 s each on 16 vCPUs (AMD EPYC)."]}